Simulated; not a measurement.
{"formula": "PbTaS2", "space_group": "P6_3/mmc", "property": "surface energy and work function", "of": {"face": "(1 0 -1 1)", "termination": "half a plane of Pb, with S at 0.47 Å beneath it as cut"}, "method": {"name": "r²SCAN on a slab", "program": "dft", "known_error": "In our r²SCAN tests, work functions were 0.2 eV too low on average and up to 0.7 (37 faces of 16 crystals), and five elements' mean surface energies within 21% of measurement; compounds' are untested."}, "notes": ["The surface stress is rough: in our test on one face of a metal, it went from 0.8 to 1.9 N/m with the mesh and the thickness.", "The cut leaves half of one plane on each side, and a face that ends in a whole plane can have very different values.", "The cut breaks 6.6 Pb–Pb (3.36 Å), 6.6 Ta–S (2.48 Å), 6.6 Ta–Ta (3.36 Å) and 1.6 Pb–S (2.94 Å) bonds per nm², for the two new faces together.", "The slab is bare and stoichiometric. A learned potential (PET-OMat) chose its cut and starting positions, from which r²SCAN relaxed it, with its middle held. A reconstruction may have been missed, and no other thickness was tried.", "The values leave out spin–orbit coupling."], "structure": {"cell": {"a": 3.362, "c": 17.92}, "sites": [["Pb", "2a", 0, 0, 0], ["Ta", "2c", "1/3", "2/3", 0.25], ["S", "4e", 0, 0, 0.1642]], "relaxed_in": "r²SCAN", "starting_structure": "a calculated one from the Materials Project", "slab": {"atoms": 64, "thickness_A": 11.5, "surface_cell": {"a": 3.36, "b": 36.31, "gamma": 90.0}}}, "values": {"surface_energy_J_per_m2": 1.07, "work_function_eV": 4.4, "tensile_surface_stress_averaged_over_directions_N_per_m": 0.3, "outer_atoms_move_out_from_slab_middle_A": {"Pb": -0.03}}, "ground_state": {"method": "r²SCAN", "program": "dft", "energy_above_hull_meV_per_atom": 0, "magnetic_order": "none"}, "notes_on_the_results": {"notes": ["Another cut of this face gives 1.07 J/m², as the mean of its two sides.", "Another cut of this face gives 0.97 J/m², as the mean of its two sides."]}, "run_times": {"this_property": ["The learned potential PET-OMat, first guess at the structure, which DFT may not use (8 atoms): 8 s on 4 vCPUs (Intel Xeon).", "The learned potential PET-OMat, screening and relaxations of candidate slabs, 3 runs (at most 112 atoms): from 2.4 min (1 face) to 5.8 min (14 faces) on 16 vCPUs (AMD EPYC), summing to 11 min.", "r²SCAN relaxation in a fixed cell (8 atoms, 121 k-points, cell with vacuum, 4 steps): 14 s on 4 vCPUs (Intel Xeon 6975P-C).", "r²SCAN single point, 2 runs (8 atoms): 18 s (1,156 k-points) and 22 s (289 k-points, cell with vacuum) on 4 vCPUs (Intel Xeon 6975P-C).", "r²SCAN relaxation in a fixed cell, 5 runs (cell with vacuum): from 27 s (32 atoms, 33 k-points, 6 steps) to 3.7 min (64 atoms, 12 k-points, 6 steps) on 16 vCPUs, summing to 6.5 min.", "r²SCAN single point, 7 runs: from 29 s (32 atoms, 68 k-points, cell with vacuum) to 6.5 min (64 atoms, 27 k-points, cell with vacuum) on 16 vCPUs, summing to 14 min.", "r²SCAN single point, 2 runs (8 atoms): 2.1 min (1,564 k-points) and 2.2 min (1,173 k-points) on 4 vCPUs (Intel Xeon).", "Together these used 8.8 vCPU-hours.", "These runs were for 6 cuts of its faces together."]}}